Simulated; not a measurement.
{"formula": "Ti2NbZn2", "space_group": "P-1", "property": "plasma frequency and Fermi velocity", "method": {"name": "r²SCAN", "program": "The DFT code and BoltzTraP2 26.3.1", "known_error": "In our tests on 28 metals, its plasma frequencies missed the measured ones by 13% in the median and were mostly too high, most of all in the magnets Fe and FeSn, at 1.7 and 2.6 times the measured."}, "notes": ["BoltzTraP2 interpolated the bands from 5402 irreducible k-points. The sums over the Fermi surface are at 300 K, without spin–orbit coupling. The plasma frequency is Drude's, unscreened. All electrons are taken to have one mean free path λ, which isn't calculated. Correlations that make electrons heavier are left out."], "values": {"plasma_frequency_eV": 2.59, "rms_fermi_velocity_1e5_m_per_s": 2.26, "resistivity_times_mean_free_path_1e-16_ohm_m2": 18.0, "lowest_plasma_frequency_eV": 2.24, "highest_plasma_frequency_eV": 3.01, "resistivity_times_mean_free_path_along_best_axis_1e-16_ohm_m2": 14.4, "resistivity_times_mean_free_path_along_worst_axis_1e-16_ohm_m2": 22.8}, "structure": {"cell": {"a": 4.836, "b": 5.268, "c": 7.415, "alpha": 107.33, "beta": 92.28, "gamma": 115.79}, "sites": [["Ti", "2i", 0.0034, 0.3787, 0.1466], ["Ti", "2i", 0.3677, 0.3607, 0.6298], ["Nb", "2i", 0.2049, 0.9936, 0.2415], ["Zn", "2i", 0.2048, 0.7745, 0.545], ["Zn", "2i", 0.4261, 0.2249, 0.9561]], "relaxed_in": "r²SCAN", "starting_structure": "a calculated one from the Alexandria database"}, "ground_state": {"method": "r²SCAN", "program": "dft", "energy_above_hull_meV_per_atom": 115, "magnetic_order": "none"}, "notes_on_the_results": {"notes": ["The plasma frequency is 3.01 eV at 18° from the normal to the ac plane, 2.47 at 17° from [101] and 2.24 at 21° from a, with a root mean square of 2.59. On their own k-mesh, these sums have 0.80 states per eV and atom at the Fermi level.", "The resistivity times λ is 14.4 × 10⁻¹⁶ Ω m² at 20° from the normal to the ac plane, 18.8 at 18° from the normal to the ab plane and 22.8 at 20° from a, with a harmonic mean of 18.0."]}, "run_times": {"this_property": ["r²SCAN single point with band energies, 9 runs (10 atoms, 320 k-points): from 11 s (bands at 272 k-points) to 57 s (bands at 1,801 k-points) on 16 vCPUs, summing to 3.7 min.", "BoltzTraP2, band interpolation and Boltzmann transport, 3 runs (10 atoms, 8 bands): from 4 s (272 irreducible k-points) to 16 s (1,871 irreducible k-points) on 4 vCPUs (AMD EPYC), summing to 26 s.", "BoltzTraP2, band interpolation and Boltzmann transport (10 atoms, 8 bands, 5,402 irreducible k-points): 64 s on 32 vCPUs (Intel Xeon).", "Together these used 95 vCPU-minutes."]}}